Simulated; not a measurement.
{"material": "HfAl₃ on Cd₂SeTe(110)", "family": "metallic compounds on III–V and II–VI semiconductors", "design": {"semiconductor": "Cd2SeTe", "face": "(110)", "contact": "HfAl3"}, "name": "HfAl₃ on Cd₂SeTe(110)", "semiconductor": "Cd2SeTe", "semiconductor_face": "(110)", "contact": "HfAl3", "contact_structure": "D0₂₃", "contact_space_group": "I4/mmm", "spin": "none, so any magnetic order is left out", "terminating_element": null, "segregated_element": null, "method": "Periodic cells of alternating semiconductor and contact, each with two interfaces and its own orientation of the contact, which takes the strain. The learned potential PET-MAD chose each cell's endings and arrangement. Our DFT code then relaxed all but the semiconductor's middle in r²SCAN (PAW, 480 eV). A barrier joins r²SCAN's Fermi level to the bulk's HSE06 band edges through the electrostatic potential in that middle, with spin–orbit coupling in the valence edge. It and the interface energy are means of the cell's two interfaces. The interface energy is against the bulk semiconductor and the strained contact, whose strain energy is the learned potential's, at the chemical potentials given, which are in the middle of any range that is left free, and against the pure element for any added atoms. That with no reservoir has each cell at the potentials that favour it least, of those that the two crystals allow with the difference between the two mixed elements held as given. A relaxation has settled once its forces are under 0.12 eV/Å and the next step promises under 0.03 eV, or once they are under 0.35 eV/Å and two steps have gained under 0.03 eV.", "check_against_measurements": {"summary": "This method failed its comparison with measurements on such contacts. Against 47 published barriers of cleanly laid contacts on III–V crystals, nearly all pure metals and two on an antimony-covered face, it was 0.30 eV off (root mean square), and 0.19 eV too low on average. The difference between two contacts on one crystal was 0.22 eV off, which is worse than the 0.17 eV of predicting none, though the difference between two semiconductors under one metal did beat that. These compounds, the ordered alloys and interface energies are unchecked. So these values are this method's, and aren't known to be a real contact's.", "properties": {}}, "notes": ["with one cell, the barrier is that of the arrangement found, and another search could give a different one", "every interface is clean and at 0 K; the search lets the outer 3 to 4 Å of each crystal mix, which for a reactive metal can take up most or all of the contact, as that may be only 11 Å thick", "the search is short and can miss the lowest arrangement, and the barriers have no image lowering or band bending", "the k-mesh is shifted to leave out the zone's centre, so states at a band's very edge aren't sampled; a negative barrier means that the Fermi level lies in the band, and its size is rough", "VASP supplied the band edges' small steps from the k-mesh to the true extrema, and the spin–orbit shift", "the two mixed elements' chemical potentials differ as the energies of formation of CdSe and CdTe do, or as nearly as the contact allows", "Cd₂SeTe is an ordered crystal, which stands for the alloy with equal parts", "a parent compound's calculated gap is 0.2 to 0.4 eV too narrow, so this crystal's is probably narrower than the real alloy's", "the comparison with measurements above has no II–VI crystal; in a separate one, electron barriers on ZnS, ZnTe and CdTe were nearly 0.4 eV too low"], "caution": "Some of these results are doubtful; see the notes after them.", "electron_barrier_eV": -0.1, "hole_barrier_eV": 1.2, "hse06_band_gap_eV": 1.1, "interface_energy_J_per_m2": 0.82, "interface_energy_with_no_reservoir_J_per_m2": 1.16, "values_are": "means over the cells", "cells_without_a_result": 0, "barrier_standard_error_eV": 0.14, "barrier_standard_error_is": "from the 0.14 eV by which such a contact's cells usually scatter", "chemical_potentials_against_the_elements_eV": {"Cd": -0.55, "Se": -0.95, "Te": -0.55, "Hf": -0.88, "Al": -0.29}, "cells": [{"contact_face": "(101)", "contact_strains_percent": [6.1, 2.7], "area_angstrom2": 113.9, "formula": "Al57Cd40Hf20Se25Te22", "electron_barrier_eV": -0.1, "hole_barrier_eV": 1.2, "interface_energy_J_per_m2": 0.82, "k_mesh": [4, 4, 1], "largest_force_eV_per_angstrom": 0.084, "relaxation_settled": true, "thickest_mixed_layer_angstrom": 0.0, "contact_atoms": 77, "contact_atoms_over_3.6_angstrom_from_the_semiconductors": 46, "structure_from_the_learned_potential": {"lattice_angstrom": [[9.002, 6.324, 0.0], [-9.002, 6.324, 0.0], [-4.286, 0.495, 36.968]], "species": ["Hf", "Hf", "Hf", "Al", "Al", "Al", "Al", "Al", "Al", "Al", "Al", "Al", "Al", "Al", "Al", "Al", "Al", "Al", "Hf", "Hf", "Se", "Te", "Se", "Se", "Se", "Te", "Te", "Te", "Te", "Cd", "Cd", "Cd", "Cd", "Se", "Cd", "Se", "Cd", "Se", "Cd", "Se", "Cd", "Cd", "Te", "Cd", "Te", "Cd", "Te", "Cd", "Te", "Se", "Cd", "Se", "Cd", "Se", "Cd", "Se", "Cd", "Cd", "Te", "Cd", "Te", "Cd", "Te", "Cd", "Te", "Se", "Cd", "Se", "Cd", "Se", "Cd", "Se", "Cd", "Cd", "Te", "Cd", "Te", "Cd", "Te", "Cd", "Te", "Se", "Cd", "Se", "Cd", "Se", "Cd", "Se", "Cd", "Cd", "Cd", "Cd", "Cd", "Te", "Te", "Te", "Te", "Cd", "Te", "Se", "Cd", "Se", "Cd", "Se", "Se", "Cd", "Se", "Al", "Al", "Al", "Hf", "Hf", "Hf", "Al", "Al", "Al", "Hf", "Hf", "Hf", "Al", "Al", "Al", "Al", "Al", "Al", "Al", "Al", "Al", "Al", "Al", "Al", "Al", "Al", "Al", "Hf", "Hf", "Hf", "Al", "Al", "Al", "Hf", "Hf", "Hf", "Al", "Al", "Al", "Al", "Al", "Al", "Al", "Al", "Al", "Al", "Al", "Al", "Al", "Al", "Al", "Hf", "Hf", "Hf", "Al", "Al", "Al"], "cartesian_positions_angstrom": [[7.2, 7.058, -14.777], [-1.871, 4.988, -14.786], [-1.796, 9.232, -14.772], [0.447, 11.288, -14.412], [0.478, 7.074, -14.363], [0.471, 2.89, -14.361], [2.521, 4.972, -13.959], [-6.468, 6.995, -13.724], [2.519, 9.29, -13.708], [-4.193, 9.212, -13.325], [-4.339, 5.021, -13.308], [4.811, 7.044, -13.286], [-2.191, 2.825, -12.89], [-2.21, 7.138, -12.89], [6.819, 4.984, -12.814], [-0.076, 4.991, -12.734], [0.058, 0.76, -12.54], [0.042, 9.13, -12.502], [2.234, 6.936, -11.936], [2.262, 2.978, -11.949], [-4.632, 7.114, -11.75], [4.326, 9.265, -11.463], [4.332, 5.017, -11.377], [-0.386, 11.29, -11.061], [0.823, 4.892, -10.58], [-2.13, 8.074, -9.262], [2.121, 1.716, -9.186], [-2.206, 1.662, -9.217], [2.148, 7.861, -9.053], [4.567, 6.352, -8.791], [-0.098, -0.019, -8.644], [-4.469, 6.71, -8.652], [-0.136, 6.405, -8.345], [-4.484, 4.794, -6.808], [2.326, 9.61, -6.771], [0.023, 10.969, -6.653], [-2.249, 9.499, -6.827], [-0.07, 4.567, -6.552], [-2.346, 3.13, -6.845], [4.511, 4.692, -6.74], [2.248, 3.239, -6.793], [-4.501, 6.213, -4.5], [2.25, 7.905, -4.5], [0.0, 12.537, -4.5], [-2.25, 7.905, -4.5], [0.0, 6.213, -4.5], [6.751, 7.905, -4.5], [4.501, 6.213, -4.5], [-6.751, 7.905, -4.5], [-4.501, 4.744, -2.25], [2.25, 9.598, -2.25], [0.0, 11.068, -2.25], [-2.25, 9.598, -2.25], [0.0, 4.744, -2.25], [-2.25, 3.273, -2.25], [4.501, 4.744, -2.25], [2.25, 3.273, -2.25], [-4.501, 6.213, 0.0], [2.25, 7.905, 0.0], [0.0, 12.537, 0.0], [-2.25, 7.905, 0.0], [0.0, 6.213, 0.0], [6.751, 7.905, 0.0], [4.501, 6.213, 0.0], [-6.751, 7.905, 0.0], [-4.501, 4.744, 2.25], [2.25, 9.598, 2.25], [0.0, 11.068, 2.25], [-2.25, 9.598, 2.25], [0.0, 4.744, 2.25], [-2.25, 3.273, 2.25], [4.501, 4.744, 2.25], [2.25, 3.273, 2.25], [-4.501, 6.213, 4.5], [2.25, 7.905, 4.5], [0.0, 12.537, 4.5], [-2.25, 7.905, 4.5], [0.0, 6.213, 4.5], [6.751, 7.905, 4.5], [4.501, 6.213, 4.5], [-6.751, 7.905, 4.5], [-4.564, 4.67, 6.661], [2.214, 9.504, 6.847], [-0.01, 11.047, 6.795], [-2.27, 9.554, 6.775], [-0.042, 4.726, 6.708], [-2.285, 3.194, 6.804], [4.538, 4.733, 6.739], [2.259, 3.29, 6.77], [-4.777, 6.666, 8.273], [-0.088, 0.503, 8.408], [0.085, 6.319, 8.796], [4.923, 6.005, 9.095], [2.501, 7.688, 9.094], [-2.345, 7.828, 9.106], [-2.33, 1.883, 9.218], [2.196, 1.874, 9.179], [-2.663, 10.213, 10.632], [-0.057, 5.469, 11.628], [0.008, 9.822, 11.82], [2.861, 7.573, 11.882], [-0.111, 1.263, 11.941], [5.309, 5.775, 12.346], [-5.991, 6.118, 12.343], [2.997, 3.514, 12.492], [-3.338, 7.58, 12.562], [-4.334, 3.265, 12.768], [-1.684, 9.742, 13.55], [-1.72, 5.461, 13.634], [-1.684, 1.252, 13.672], [0.635, 11.851, 13.683], [0.527, 3.352, 13.727], [0.486, 7.626, 13.744], [2.646, 5.531, 14.05], [-6.326, 7.7, 14.15], [2.571, 9.625, 14.175], [-4.398, 5.402, 14.532], [4.688, 7.59, 14.622], [4.696, 3.411, 14.664], [6.924, 5.453, 15.22], [-2.066, 7.636, 15.239], [-2.077, 3.358, 15.242], [0.197, 5.485, 15.617], [0.092, 9.717, 15.65], [0.23, 1.266, 15.659], [2.216, 7.607, 16.031], [-6.781, 5.457, 16.037], [2.21, 3.422, 16.056], [-4.683, 7.572, 16.451], [4.306, 5.483, 16.504], [-4.671, 3.367, 16.527], [6.506, 7.576, 17.053], [-2.517, 5.486, 17.016], [-2.493, 9.7, 17.065], [-0.242, 7.58, 17.545], [-0.241, 11.806, 17.549], [-0.25, 3.388, 17.544], [1.778, 5.478, 17.986], [1.787, 9.697, 17.958], [1.791, 1.272, 17.974], [3.811, 7.58, 18.391], [-5.188, 5.494, 18.387], [3.823, 3.355, 18.386], [6.046, 5.482, 18.898], [-2.956, 3.379, 18.894], [-2.947, 7.581, 18.899], [-0.777, 1.267, 19.383], [-0.785, 5.483, 19.4], [-0.769, 9.691, 19.396], [1.344, 7.604, 19.859], [-7.667, 5.475, 19.846], [1.351, 3.366, 19.855], [-5.558, 7.591, 20.325], [3.457, 5.473, 20.301], [3.434, 9.696, 20.32], [5.636, 7.603, 20.741], [-3.404, 5.476, 20.725], [-3.36, 9.678, 20.741], [-1.11, 7.615, 21.326], [7.865, 5.484, 21.284], [-1.119, 3.338, 21.307], [0.896, 5.48, 21.679], [0.877, 9.7, 21.777], [0.886, 1.271, 21.733]]}, "structure_relaxed_in_r2scan": {"lattice_angstrom": [[9.002, 6.324, 0.0], [-9.002, 6.324, 0.0], [-4.271, 0.497, 37.006]], "species": ["Hf", "Hf", "Hf", "Al", "Al", "Al", "Al", "Al", "Al", "Al", "Al", "Al", "Al", "Al", "Al", "Al", "Al", "Al", "Hf", "Hf", "Se", "Te", "Se", "Se", "Se", "Te", "Te", "Te", "Te", "Cd", "Cd", "Cd", "Cd", "Se", "Cd", "Se", "Cd", "Se", "Cd", "Se", "Cd", "Cd", "Te", "Cd", "Te", "Cd", "Te", "Cd", "Te", "Se", "Cd", "Se", "Cd", "Se", "Cd", "Se", "Cd", "Cd", "Te", "Cd", "Te", "Cd", "Te", "Cd", "Te", "Se", "Cd", "Se", "Cd", "Se", "Cd", "Se", "Cd", "Cd", "Te", "Cd", "Te", "Cd", "Te", "Cd", "Te", "Se", "Cd", "Se", "Cd", "Se", "Cd", "Se", "Cd", "Cd", "Cd", "Cd", "Cd", "Te", "Te", "Te", "Te", "Cd", "Te", "Se", "Cd", "Se", "Cd", "Se", "Se", "Cd", "Se", "Al", "Al", "Al", "Hf", "Hf", "Hf", "Al", "Al", "Al", "Hf", "Hf", "Hf", "Al", "Al", "Al", "Al", "Al", "Al", "Al", "Al", "Al", "Al", "Al", "Al", "Al", "Al", "Al", "Hf", "Hf", "Hf", "Al", "Al", "Al", "Hf", "Hf", "Hf", "Al", "Al", "Al", "Al", "Al", "Al", "Al", "Al", "Al", "Al", "Al", "Al", "Al", "Al", "Al", "Hf", "Hf", "Hf", "Al", "Al", "Al"], "cartesian_positions_angstrom": [[7.199, 7.079, -14.799], [-1.851, 4.992, -14.808], [-1.793, 9.21, -14.809], [0.412, 11.296, -14.452], [0.463, 7.072, -14.389], [0.466, 2.884, -14.367], [2.496, 4.969, -13.973], [-6.488, 6.988, -13.785], [2.5, 9.305, -13.758], [-4.183, 9.213, -13.313], [-4.335, 5.038, -13.349], [4.819, 7.043, -13.264], [-2.177, 2.844, -12.898], [-2.185, 7.135, -12.914], [6.868, 4.991, -12.84], [-0.064, 4.974, -12.752], [0.041, 0.842, -12.524], [0.022, 9.047, -12.502], [2.19, 7.0, -11.994], [2.189, 2.915, -11.999], [-4.642, 7.136, -11.767], [4.337, 9.338, -11.492], [4.44, 5.024, -11.426], [-0.352, 11.278, -11.102], [0.879, 4.91, -10.608], [-2.155, 8.061, -9.219], [2.12, 1.69, -9.163], [-2.213, 1.666, -9.199], [2.18, 7.843, -9.04], [4.578, 6.336, -8.789], [-0.105, -0.032, -8.655], [-4.478, 6.714, -8.579], [-0.127, 6.389, -8.385], [-4.483, 4.778, -6.769], [2.32, 9.6, -6.801], [0.027, 10.97, -6.639], [-2.242, 9.513, -6.826], [-0.066, 4.575, -6.546], [-2.334, 3.137, -6.852], [4.515, 4.684, -6.712], [2.248, 3.248, -6.814], [-4.501, 6.213, -4.5], [2.25, 7.905, -4.5], [0.0, 12.537, -4.5], [-2.25, 7.905, -4.5], [0.0, 6.213, -4.5], [6.751, 7.905, -4.5], [4.501, 6.213, -4.5], [-6.751, 7.905, -4.5], [-4.501, 4.744, -2.25], [2.25, 9.598, -2.25], [0.0, 11.068, -2.25], [-2.25, 9.598, -2.25], [0.0, 4.744, -2.25], [-2.25, 3.273, -2.25], [4.501, 4.744, -2.25], [2.25, 3.273, -2.25], [-4.501, 6.213, 0.0], [2.25, 7.905, 0.0], [0.0, 12.537, 0.0], [-2.25, 7.905, 0.0], [0.0, 6.213, 0.0], [6.751, 7.905, 0.0], [4.501, 6.213, 0.0], [-6.751, 7.905, 0.0], [-4.501, 4.744, 2.25], [2.25, 9.598, 2.25], [0.0, 11.068, 2.25], [-2.25, 9.598, 2.25], [0.0, 4.744, 2.25], [-2.25, 3.273, 2.25], [4.501, 4.744, 2.25], [2.25, 3.273, 2.25], [-4.501, 6.213, 4.5], [2.25, 7.905, 4.5], [0.0, 12.537, 4.5], [-2.25, 7.905, 4.5], [0.0, 6.213, 4.5], [6.751, 7.905, 4.5], [4.501, 6.213, 4.5], [-6.751, 7.905, 4.5], [-4.554, 4.662, 6.645], [2.224, 9.493, 6.869], [0.01, 11.048, 6.774], [-2.266, 9.588, 6.758], [-0.025, 4.713, 6.689], [-2.279, 3.203, 6.804], [4.552, 4.756, 6.73], [2.293, 3.302, 6.774], [-4.734, 6.658, 8.264], [-0.068, 0.494, 8.405], [0.112, 6.313, 8.779], [4.956, 5.947, 9.173], [2.531, 7.661, 9.072], [-2.307, 7.84, 9.026], [-2.313, 1.87, 9.197], [2.224, 1.858, 9.159], [-2.792, 10.095, 10.709], [-0.103, 5.483, 11.619], [0.092, 9.78, 11.822], [2.841, 7.488, 11.902], [-0.103, 1.271, 11.935], [5.316, 5.766, 12.394], [-6.015, 6.196, 12.336], [2.958, 3.538, 12.504], [-3.337, 7.566, 12.576], [-4.413, 3.276, 12.758], [-1.669, 9.766, 13.477], [-1.751, 5.443, 13.636], [-1.709, 1.237, 13.633], [0.65, 11.862, 13.671], [0.487, 3.376, 13.699], [0.489, 7.604, 13.738], [2.643, 5.499, 14.124], [-6.342, 7.736, 14.171], [2.549, 9.627, 14.219], [-4.445, 5.399, 14.504], [4.658, 7.602, 14.629], [4.72, 3.398, 14.675], [6.935, 5.437, 15.216], [-2.04, 7.665, 15.231], [-2.097, 3.337, 15.25], [0.156, 5.474, 15.631], [0.062, 9.725, 15.64], [0.174, 1.273, 15.651], [2.222, 7.597, 16.049], [-6.792, 5.489, 16.05], [2.202, 3.424, 16.052], [-4.652, 7.563, 16.458], [4.335, 5.484, 16.514], [-4.7, 3.378, 16.54], [6.498, 7.567, 17.046], [-2.516, 5.5, 16.994], [-2.492, 9.715, 17.064], [-0.225, 7.59, 17.532], [-0.237, 11.811, 17.55], [-0.258, 3.379, 17.538], [1.784, 5.478, 17.996], [1.789, 9.7, 17.961], [1.791, 1.277, 17.978], [3.813, 7.592, 18.403], [-5.186, 5.496, 18.396], [3.818, 3.355, 18.38], [6.053, 5.49, 18.924], [-2.945, 3.374, 18.902], [-2.931, 7.573, 18.906], [-0.797, 1.271, 19.402], [-0.779, 5.489, 19.404], [-0.772, 9.691, 19.407], [1.35, 7.596, 19.876], [-7.67, 5.47, 19.866], [1.354, 3.376, 19.859], [-5.54, 7.586, 20.315], [3.44, 5.479, 20.306], [3.455, 9.701, 20.33], [5.633, 7.602, 20.76], [-3.402, 5.473, 20.756], [-3.368, 9.683, 20.748], [-1.108, 7.621, 21.35], [7.833, 5.482, 21.294], [-1.112, 3.345, 21.324], [0.921, 5.484, 21.719], [0.893, 9.708, 21.782], [0.894, 1.267, 21.741]]}}], "notes_on_the_results": {"notes": ["in cell 1 the two interfaces together are rich in the semiconductor's anions, as the search could choose among a face's endings and add atoms; a real contact with fewer to draw on could have another barrier", "at electron barriers under 0.14 eV the Fermi level is inside r²SCAN's own conduction band, whose electrons may hold the barrier up", "the search could add or remove atoms at the chemical potentials given, as if from a reservoir, and the interface energy includes what that gained; had the two crystals been their only source, with pure elements left over or the alloy's proportions shifted, the same cells would give 1.16 J/m², or less if those elements reacted in turn"]}, "run_times": ["structure search with the learned potential PET-MAD (164 atoms): 803 s on 16 vCPUs (Intel Xeon).", "r²SCAN relaxation in our DFT code (164 atoms): 454 s on 16 vCPUs (Intel Xeon).", "r²SCAN single point in our DFT code (164 atoms): 649 s on 60 vCPUs (AMD EPYC)."]}